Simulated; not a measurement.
{"formula": "MnO2", "space_group": "P4_2/mnm", "property": "dielectric response", "method": {"name": "r²SCAN+U (U = 1.7 eV on Mn) finite displacements for the vibrations and the Born charges, by forces and Berry phases, and HSE06 perturbation theory for the electronic permittivity, at 0 K, in its magnetic order and averaged over that order's domains", "program": "dft", "known_error": "In our tests of this method on magnetic insulators in which HSE06 gave a value, most of them with a U, the electronic permittivity was typically 5% from the measured one (12 crystals, whose mean errors reached 10%), and the static one typically 7% (15, many measured at room temperature, whose mean errors reached 21%)."}, "notes": ["Perturbation theory here doesn't take r²SCAN with spin, so the electronic permittivity is HSE06's, on the same structure.", "The indices and the reflectance, at normal incidence, hold well below the gap and above the vibrations, and the polarisability is by Clausius and Mossotti's relation. A single permittivity is a mean over directions, and the single index and the reflectance follow from the mean electronic permittivity. The principal indices are listed lowest first, and the birefringence is their spread.", "Tensors have x along a and y in the plane of a and b, and a Born tensor is that of the atom at its site's listed position, with a row for each direction of the field.", "The listed frequencies are harmonic, at Γ and transverse, with each degenerate set given once. Stability away from Γ wasn't calculated.", "The remaining notes are on the crystal's structure and ground state.", "In our tests on oxides, the gap in r²SCAN with a U missed measured ones by 0.5 eV on average, and was about as often too wide as too narrow.", "r²SCAN+U can choose the wrong magnetic order, or give one to a crystal that really has none."], "caution": "Some of these results are doubtful; see the notes after them.", "values": {"static_permittivity": 21.9, "electronic_permittivity": 8.5, "ionic_permittivity": 13.4, "refractive_index": 2.92, "principal_refractive_indices": [2.847, 2.847, 3.05], "birefringence": 0.203, "reflectance_below_the_gap": 0.239, "electronic_polarisability_Å3_per_formula_unit": 4.73, "static_permittivity_tensor": [[22.6, 0, 0], [0, 22.6, 0], [0, 0, 20.5]], "electronic_permittivity_tensor": [[8.1, 0, 0], [0, 8.1, 0], [0, 0, 9.3]], "born_charges_e": [{"site": "Mn", "mean": 5.42, "tensor": [[5.24, 1.38, 0], [1.38, 5.24, 0], [0, 0, 5.78]]}, {"site": "O", "mean": -2.71, "tensor": [[-2.62, -1.69, 0], [-1.69, -2.62, 0], [0, 0, -2.89]]}], "infrared_active_frequencies_cm-1": [346, 382, 513, 614], "permittivity_that_each_adds": [3.39, 3.05, 3.72, 3.24], "other_optical_frequencies_cm-1": [124, 239, 427, 548, 574, 705, 800], "highest_polar_longitudinal_frequency_cm-1": 832}, "measured": ["Measured on MnO2 (lambda, delithiated spinel, Fd-3m): highest zone-centre phonon 640 cm⁻¹ (powder, ex situ Raman mapping).", "Measured: refractive index 2.4 (pyrolusite, at 589 nm).", "Measured: static permittivity 12.8 (pyrolusite, at 1 MHz).", "Measured: static permittivity 12.8 (pyrolusite)."], "structure": {"cell": {"a": 4.387, "c": 2.879}, "sites": [["Mn", "2a", 0, 0, 0], ["O", "4f", 0.3052, 0.3052, 0]], "relaxed_in": "r²SCAN+U (U = 1.7 eV on Mn)", "starting_structure": "a calculated one from the Materials Project"}, "ground_state": {"method": "r²SCAN+U", "program": "dft", "energy_above_hull_meV_per_atom": 0, "magnetic_order": "antiferromagnetic"}, "notes_on_the_results": {"notes": ["Of the 13.4 that the ions add to the mean permittivity, 3.72 comes from the vibration at 513 cm⁻¹ (kinetic energy 63% O and 37% Mn), 3.39 from that at 346 cm⁻¹ (76% O and 24% Mn) and 3.24 from that at 614 cm⁻¹ (74% O and 26% Mn). The polar vibrations' mean frequency, weighted by what each adds and taken over inverse squares, is 431 cm⁻¹.", "The lowest optical vibration's kinetic energy is 100% O, and the highest one's 100% O.", "Where the gap without exact exchange is narrow or closed, as it is here, HSE06's electronic permittivity can be far off.", "The structure's symmetry forbids piezoelectricity.", "For comparison, the crystal was relaxed again and calculated wholly in PBEsol, with a U of 3.9 eV on Mn. Its volume there is 0.1% larger, and its space group is Pnnm. Its gap on the k-mesh is then 0.34 eV. That gives a mean electronic permittivity of 11.53 and a static one of 24.0, with the lowest vibration at 101 cm⁻¹. That relaxation, and any run in PBEsol with phonons or Berry phases, count in this record's times, but not in its values.", "The remaining notes are on the crystal's structure and ground state.", "The crystal's relaxation began in space group Pnnm with 6 atoms in the primitive cell, and ended within 0.03 Å of the higher symmetry of space group P4_2/mnm."]}, "run_times": {"this_property": ["r²SCAN+U finite-difference Γ-point phonons with their ground state (6 atoms, 648 k-points, spin-polarised): 43 s on 16 vCPUs (AMD EPYC).", "r²SCAN+U single point with Berry-phase polarisation, 7 runs (6 atoms, 1,053 k-points, spin-polarised): 8 to 33 s each on 16 vCPUs, summing to 2.0 min.", "HSE06 single point (6 atoms, 144 k-points, spin-polarised): 16 s on 16 vCPUs (Intel Xeon).", "HSE06 DFPT permittivity and Born charges with their ground state (6 atoms, 144 k-points, 576-point k-mesh for the field's response in a reduced basis, 1,600-point k-mesh for the sum of the electric susceptibility, 36-point k-mesh for the exact exchange in that response, spin-polarised): 15 min on 16 vCPUs (Intel Xeon).", "PBEsol+U single point, 13 runs (6 atoms, spin-polarised): from 4 s (90 k-points, light settings) to 18 s (720 k-points) on 4 vCPUs (AMD EPYC), summing to 1.8 min.", "PBEsol+U search for the lowest filling of the orbitals, 2 runs (6 atoms, 54 k-points, spin-polarised, light settings): 3 s each on 4 vCPUs (AMD EPYC).", "PBEsol+U relaxation (6 atoms, 320 k-points, spin-polarised, 11 steps): 36 s on 4 vCPUs (AMD EPYC).", "PBEsol+U relaxation (6 atoms, 648 k-points, spin-polarised, 8 steps): 17 s on 16 vCPUs (AMD EPYC).", "PBEsol+U single point with band energies (6 atoms, 648 k-points, bands at 569 k-points, spin-polarised): 9 s on 16 vCPUs (AMD EPYC).", "PBEsol+U single point with band energies, 2 runs (6 atoms, 648 k-points, bands at 5 k-points, spin-polarised): 14 to 15 s each on 4 vCPUs (AMD EPYC).", "PBEsol+U DFPT Γ-point phonons, permittivity and Born charges with their ground state (6 atoms, 648 k-points, 2,352-point k-mesh for the density and further k-points of its own for the field's response, spin-polarised): 2.0 min on 16 vCPUs (Intel Xeon).", "Together these used 5.5 vCPU-hours."]}}